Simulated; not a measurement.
{"formula": "TlIn2AcBr6", "space_group": "R3", "property": "electric field gradients and quadrupole couplings", "method": {"name": "r²SCAN+rVV10", "program": "dft", "known_error": "In our tests on 74 crystals, 83 quadrupole couplings of various elements lay typically 10% from the measured ones, and within 25% four times in five, though small ones can be far off."}, "notes": ["The gradients are for atoms at rest. Vzz is the tensor's principal value of largest size. A coupling is the size of eQVzz/h, for the isotope's tabulated quadrupole moment Q (Stone, IAEA, INDC(NDS)-0833, 2021). A site's number counts its element's sites in the structure's order.", "Spin–orbit coupling is left out, which can move the gradients at and beside Tl and In. In our tests it moved some heavy elements' by next to nothing, and Bi's in Bi₂Se₃ by over half.", "We haven't compared a gradient at Tl and Ac with measurement, so the known error doesn't cover it.", "The remaining notes are on the crystal's structure and ground state.", "Without spin–orbit coupling, the gap in r²SCAN+rVV10 of a halide of Tl or Pb is typically about 10% too narrow.", "With spin–orbit coupling a gap in r²SCAN+rVV10 is usually too narrow, so it needn't be nearer the real one than the gap without."], "caution": "Some of these results are doubtful; see the notes after them.", "structure": {"cell": {"a": 8.539, "c": 17.104}, "sites": [["Tl", "3a", 0, 0, 0], ["In", "3a", 0, 0, 0.2595], ["In", "3a", 0, 0, 0.7815], ["Ac", "3a", 0, 0, 0.5321], ["Br", "9b", -0.0045, 0.2572, 0.6546], ["Br", "9b", 0.0322, 0.6233, 0.8042]], "relaxed_in": "r²SCAN+rVV10", "starting_structure": "a calculated one from the Alexandria database"}, "values": {"sites": {"Tl": {"Vzz_1e21_V_per_m2": 4.3, "asymmetry": 0.0}, "In1": {"Vzz_1e21_V_per_m2": -0.82, "asymmetry": 0.0, "isotope": "115In", "quadrupole_coupling_size_MHz": 15.3, "highest_NQR_line_MHz": 2.55}, "In2": {"Vzz_1e21_V_per_m2": -3.81, "asymmetry": 0.0, "isotope": "115In", "quadrupole_coupling_size_MHz": 71.0, "highest_NQR_line_MHz": 11.8}, "Ac": {"Vzz_1e21_V_per_m2": 16.2, "asymmetry": 0.0}, "Br1": {"Vzz_1e21_V_per_m2": -6.51, "asymmetry": 0.98, "isotope": "79Br", "quadrupole_coupling_size_MHz": 48.6, "highest_NQR_line_MHz": 28.0}, "Br2": {"Vzz_1e21_V_per_m2": 6.22, "asymmetry": 0.11, "Vzz_axis": "at right angles to c", "isotope": "79Br", "quadrupole_coupling_size_MHz": 46.5, "highest_NQR_line_MHz": 23.3}}}, "ground_state": {"method": "r²SCAN+rVV10", "program": "dft", "energy_above_hull_meV_per_atom": 104, "magnetic_order": "none"}, "notes_on_the_results": {"notes": ["By Löwdin's projections, Br1's p orbital along the axis of Vzz holds 1.81 electrons, and the two across it 1.76 each on average; Br2's p orbital along the axis of Vzz holds 1.74 electrons, and the two across it 1.80 each on average. These counts move charge from anions to cations, so they compare only between sites with like neighbours, and to about 0.03 electron. In our tests an imbalance of under 0.2 electron followed the gradient poorly.", "Where the asymmetry is near 1, Vzz's sign and axis say little.", "The remaining notes are on the crystal's structure and ground state.", "The crystal's relaxation moved far from the starting structure."]}, "run_times": {"this_property": ["r²SCAN+rVV10 single point with electric field gradients (10 atoms, 5×5×5 k-mesh): 57 s on 4 vCPUs (Intel Xeon).", "r²SCAN+rVV10 single point (10 atoms, 5×5×5 k-mesh): 73 s on 4 vCPUs (Intel Xeon).", "Together these used 8.7 vCPU-minutes."]}}